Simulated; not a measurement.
{"formula": "TaNb4Si3", "space_group": "I4/mcm", "property": "plasma frequency and Fermi velocity", "method": {"name": "r²SCAN", "program": "The DFT code and BoltzTraP2 26.3.1", "known_error": "In our tests on 28 metals, its plasma frequencies missed the measured ones by 13% in the median and were mostly too high, most of all in the magnets Fe and FeSn, at 1.7 and 2.6 times the measured."}, "notes": ["BoltzTraP2 interpolated the bands from 560 irreducible k-points. The sums over the Fermi surface are at 300 K, without spin–orbit coupling. The plasma frequency is Drude's, unscreened. All electrons are taken to have one mean free path λ, which isn't calculated. Correlations that make electrons heavier are left out."], "values": {"plasma_frequency_eV": 2.76, "rms_fermi_velocity_1e5_m_per_s": 3.24, "resistivity_times_mean_free_path_1e-16_ohm_m2": 23.1, "lowest_plasma_frequency_eV": 2.59, "highest_plasma_frequency_eV": 2.84, "resistivity_times_mean_free_path_along_best_axis_1e-16_ohm_m2": 20.9, "resistivity_times_mean_free_path_along_worst_axis_1e-16_ohm_m2": 29.4}, "structure": {"cell": {"a": 10.019, "c": 5.095}, "sites": [["Ta", "4b", 0, 0.5, 0.25], ["Nb", "16k", 0.076, 0.2197, 0], ["Si", "4a", 0, 0, 0.25], ["Si", "8h", 0.1639, 0.6639, 0]], "relaxed_in": "r²SCAN", "starting_structure": "a calculated one from the Alexandria database"}, "ground_state": {"method": "r²SCAN", "program": "dft", "energy_above_hull_meV_per_atom": 53, "magnetic_order": "none"}, "notes_on_the_results": {"notes": ["The plasma frequency is 2.84 eV in the ab plane and 2.59 along c, with a root mean square of 2.76. On their own k-mesh, these sums have 0.44 states per eV and atom at the Fermi level.", "The resistivity times λ is 20.9 × 10⁻¹⁶ Ω m² in the ab plane and 29.4 along c, with a harmonic mean of 23.1.", "The remaining notes are on the crystal's structure and ground state.", "The crystal lies 53 meV per atom above another structure of this formula, one from our own calculations in space group I4/mcm too but with its atoms arranged differently."]}, "run_times": {"this_property": ["r²SCAN single point with band energies, 7 runs (16 atoms, 160 k-points): from 8 s (bands at 42 k-points) to 31 s (bands at 320 k-points) on 16 vCPUs (AMD EPYC), summing to 2.5 min.", "BoltzTraP2, band interpolation and Boltzmann transport, 4 runs (16 atoms, 9 bands): from 4 s (42 irreducible k-points) to 6 s (560 irreducible k-points) on 4 vCPUs (AMD EPYC), summing to 18 s.", "Together these used 41 vCPU-minutes."]}}